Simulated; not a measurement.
{"formula": "Sc2OSe2", "space_group": "C2/m", "property": "Seebeck coefficient against doping and temperature", "of": {"carriers": "holes"}, "method": {"name": "Boltzmann equation at a constant relaxation time, on r²SCAN's bands with spin–orbit coupling", "program": "The DFT code and BoltzTraP2 26.3.1", "known_error": "In our only tests with gaps over 1 eV in r²SCAN, on three oxides and TiCoSb, whose gaps reach 2.2 eV, it fell short of all 14 measured coefficients, typically by a third."}, "notes": ["BoltzTraP2 interpolated the bands from 224 k-points that symmetry leaves distinct, and misses further points near the edges by about 1 meV.", "Each mass is that of one parabolic band with as many holes and the same conductivity or Seebeck coefficient.", "The values without an axis are for grains of all orientations side by side. In so low a symmetry the axes are the conductivity's principal ones, which are found anew at each doping and temperature.", "While one sign of carrier conducts, the coefficient depends on how the relaxation time changes with energy, and not on its length. The second set of values has scattering in proportion to the density of states, which in doped crystals missed measurements by more, nearly always falling short, and sometimes had the wrong sign.", "Doping only moves the Fermi level in the static crystal's bands, which is crude at 10²¹ per cm³. Phonon drag and polarons are left out, and whether the crystal can be so doped or so heated isn't calculated.", "The remaining notes are on the crystal's structure and ground state.", "The gap in r²SCAN is typically 20 to 30% too narrow, by our tests."], "caution": "Some of these results are doubtful; see the notes after them.", "structure": {"cell": {"a": 11.836, "b": 5.41, "c": 7.361, "beta": 120.63}, "sites": [["Sc", "4i", 0.0246, 0, 0.3163], ["Sc", "4i", 0.3079, 0, 0.8802], ["O", "4i", 0.1269, 0, 0.6318], ["Se", "4i", 0.1805, 0, 0.1093], ["Se", "4i", 0.4601, 0, 0.7164]], "relaxed_in": "r²SCAN", "starting_structure": "a calculated one from the Alexandria database"}, "values": {"net_doping_per_cm3": [1e+18, 1e+19, 1e+20, 1e+21], "seebeck_coefficient_microvolt_per_K": {"300 K": [458, 266, 115, 56], "600 K": [587, 391, 215, 98], "900 K": [667, 472, 284, 131]}, "seebeck_coefficient_with_scattering_by_density_of_states_microvolt_per_K": {"300 K": [385, 195, 49, 31], "600 K": [491, 296, 121, 49], "900 K": [563, 367, 183, 68]}, "seebeck_coefficient_by_axis_microvolt_per_K": {"best conducting": {"300 K": [451, 258, 107, 55], "600 K": [578, 383, 210, 95], "900 K": [662, 466, 279, 127]}, "second": {"300 K": [463, 271, 114, 53], "600 K": [582, 386, 205, 97], "900 K": [659, 462, 274, 131]}, "third": {"300 K": [474, 284, 139, 60], "600 K": [621, 425, 245, 105], "900 K": [693, 500, 308, 139]}}, "conductivity_over_relaxation_time_1e18_per_ohm_m_s": {"300 K": [0.038, 0.37, 3.1, 23], "600 K": [0.03, 0.3, 2.8, 23], "900 K": [0.026, 0.26, 2.5, 22]}, "conductivity_over_relaxation_time_by_axis_1e18_per_ohm_m_s": {"best conducting": {"300 K": [0.062, 0.6, 4.7, 34], "600 K": [0.046, 0.45, 4.1, 33], "900 K": [0.039, 0.38, 3.7, 32]}, "second": {"300 K": [0.036, 0.35, 3.0, 19], "600 K": [0.029, 0.28, 2.6, 19], "900 K": [0.024, 0.24, 2.3, 19]}, "third": {"300 K": [0.016, 0.16, 1.5, 17], "600 K": [0.016, 0.16, 1.6, 17], "900 K": [0.016, 0.16, 1.6, 16]}}, "undoped_seebeck_coefficient_microvolt_per_K": {"900 K": 88}, "undoped_seebeck_coefficient_with_scattering_by_density_of_states_microvolt_per_K": {"900 K": 250}, "undoped_seebeck_coefficient_by_axis_microvolt_per_K": {"best conducting": {"900 K": 206}, "second": {"900 K": -359}, "third": {"900 K": 563}}, "undoped_conductivity_over_relaxation_time_1e18_per_ohm_m_s": {"900 K": 0.0016}, "undoped_conductivity_over_relaxation_time_by_axis_1e18_per_ohm_m_s": {"best conducting": {"900 K": 0.0022}, "second": {"900 K": 0.0017}, "third": {"900 K": 0.001}}, "undoped_carriers_of_each_sign_per_cm3": {"900 K": 3.4e+16}, "fermi_level_below_the_valence_band_top_eV": {"300 K": [-0.07, -0.01, 0.08, 0.28], "600 K": [-0.21, -0.09, 0.04, 0.26], "900 K": [-0.39, -0.21, -0.02, 0.24]}, "conductivity_mass_in_electron_masses": {"300 K": [0.74, 0.76, 0.92, 1.2], "600 K": [0.94, 0.95, 1.0, 1.2], "900 K": [1.1, 1.1, 1.1, 1.3]}, "seebeck_mass_in_electron_masses": {"300 K": [0.76, 0.77, 0.92, 1.9], "600 K": [1.0, 1.0, 1.2, 1.8], "900 K": [1.3, 1.3, 1.4, 1.7]}, "highest_power_factor_over_relaxation_time_1e10_W_per_m_K2_s": {"300 K": 7.3, "600 K": 22, "900 K": 38}, "doping_at_that_power_factor_per_cm3": {"300 K": 9e+20, "600 K": 9e+20, "900 K": 1e+21}, "seebeck_coefficient_at_that_power_factor_microvolt_per_K": {"300 K": 59, "600 K": 102, "900 K": 131}, "with_a_coefficient_of_at_least_100_microvolt_per_K": {"highest_power_factor_over_relaxation_time_1e10_W_per_m_K2_s": {"300 K": 4.2}, "doping_at_that_power_factor_per_cm3": {"300 K": 1e+20}, "seebeck_coefficient_at_that_power_factor_microvolt_per_K": {"300 K": 101}}, "gap_of_these_bands_eV": 1.34}, "ground_state": {"method": "r²SCAN", "program": "dft", "energy_above_hull_meV_per_atom": 44, "magnetic_order": "none"}, "notes_on_the_results": {"notes": ["The bands have a gap of 1.34 eV, against a gap of 1.41 eV without spin–orbit coupling.", "Within 0.3 eV of their top, the valence bands have maxima at Γ (one valley) and at Γ (one valley, 0.22 eV lower).", "The undoped values hang on the gap, and the coefficient above all on the assumption that electrons and holes have the same relaxation time. At 900 K they hold only for a perfect crystal, since a real one's defects can outnumber so few carriers. At 300 and 600 K the gap is too wide for the sums to give them.", "The highest power factor is sought among the dopings of 10¹⁷ to 10²¹ per cm³ that give the coefficient the carriers' own sign, and leave the Fermi level within 0.5 eV of the gap. At 900 K it is still rising at one of those limits. At 300 K its coefficient is under 100 μV/K in size, so the carriers' own conduction of heat would leave a poor thermoelectric."]}, "run_times": {"this_property": ["r²SCAN+SOC single point with band energies, 3 runs (10 atoms, 45 k-points): from 16 s (bands at 31 k-points) to 56 s (bands at 176 k-points) on 16 vCPUs (Intel Xeon), summing to 96 s.", "BoltzTraP2, band interpolation and Boltzmann transport (10 atoms, 8 bands, 224 irreducible k-points): 5 s on 4 vCPUs (Intel Xeon).", "BoltzTraP2, band interpolation and search for valleys (10 atoms, 8 bands, 224 irreducible k-points): 3 s on 4 vCPUs (Intel Xeon).", "Together these used 26 vCPU-minutes."]}}